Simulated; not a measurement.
{"formula": "FePdTeO6", "space_group": "P4_2nm", "property": "infrared spectrum", "method": {"name": "PBEsol+U (U = 3.5 eV on Fe and 3.5 eV on Pd), from the harmonic vibrations at Γ and the Born charges", "program": "dft", "known_error": "In our tests of r²SCAN on 200 measured infrared and Raman lines of 41 crystals, half of the frequencies were within 1.6% and nine in ten within 7%, soft ones worst, but no intensity was compared with a measurement; none of those tests was on a magnet or was in PBEsol+U."}, "notes": ["By symmetry, the optical modes are 3B1 + 9B2, seen in Raman spectra alone; 8A1 + 14E, seen in both Raman and infrared spectra; and 3A2, seen in neither.", "Only a few kinds of bond are examined in naming a mode's motion, so it may also stretch others.", "The magnetic order has less symmetry than the atoms, and the modes are averaged over its domains, so any splitting that it causes is left out.", "The lines are at their harmonic, transverse frequencies. Stability away from Γ wasn't calculated. Intensities are areas, averaged over directions and for a mole of the formula as it's written. A relative one has the largest as 100, and is null where symmetry forbids the line. Brackets give the direction of the field that is absorbed. Only the main shares of the kinetic energy are given.", "The values leave out spin–orbit coupling.", "The remaining notes are on the crystal's structure and ground state.", "r²SCAN+U can choose the wrong magnetic order, or give one to a crystal that really has none."], "caution": "Some of these results are doubtful; see the notes after them.", "values": {"infrared_active_lines": 22, "strongest_line_cm-1": 591, "its_intensity_km_per_mol": 2440, "total_intensity_km_per_mol": 8337, "highest_polar_longitudinal_frequency_cm-1": 675, "lines": [{"frequency_cm-1": 92, "symmetry": "B1", "relative_intensity": null, "raman_active": true, "kinetic_energy": "O 100%"}, {"frequency_cm-1": 108, "symmetry": "E (⊥ c)", "relative_intensity": 0, "raman_active": true, "kinetic_energy": "Te 58%, Fe 23%"}, {"frequency_cm-1": 147, "symmetry": "E (⊥ c)", "relative_intensity": 0, "raman_active": true, "kinetic_energy": "Pd 54%, Fe 33%"}, {"frequency_cm-1": 170, "symmetry": "B2", "relative_intensity": null, "raman_active": true, "kinetic_energy": "Te 36%, Pd 35%, Fe 20%"}, {"frequency_cm-1": 177, "symmetry": "A2", "relative_intensity": null, "raman_active": false, "kinetic_energy": "O 100%"}, {"frequency_cm-1": 208, "symmetry": "E (⊥ c)", "relative_intensity": 10, "raman_active": true, "kinetic_energy": "O 46%, Fe 44%"}, {"frequency_cm-1": 216, "symmetry": "E (⊥ c)", "relative_intensity": 12, "raman_active": true, "kinetic_energy": "O 44%, Pd 26%, Fe 17%"}, {"frequency_cm-1": 227, "symmetry": "A2", "relative_intensity": null, "raman_active": false, "kinetic_energy": "O 100%"}, {"frequency_cm-1": 229, "symmetry": "B2", "relative_intensity": null, "raman_active": true, "kinetic_energy": "Te 42%, Pd 37%, O 20%"}, {"frequency_cm-1": 245, "symmetry": "E (⊥ c)", "relative_intensity": 11, "raman_active": true, "kinetic_energy": "O 56%, Pd 17%, Fe 16%"}, {"frequency_cm-1": 260, "symmetry": "E (⊥ c)", "relative_intensity": 0, "raman_active": true, "kinetic_energy": "O 76%, Pd 16%"}, {"frequency_cm-1": 260, "symmetry": "B2", "relative_intensity": null, "raman_active": true, "kinetic_energy": "Fe 64%, O 18%"}, {"frequency_cm-1": 264, "symmetry": "E (⊥ c)", "relative_intensity": 5, "raman_active": true, "kinetic_energy": "O 38%, Te 31%, Fe 20%"}, {"frequency_cm-1": 272, "symmetry": "B1", "relative_intensity": null, "raman_active": true, "kinetic_energy": "O 100%"}, {"frequency_cm-1": 273, "symmetry": "A1 (∥ c)", "relative_intensity": 6, "raman_active": true, "kinetic_energy": "Pd 50%, Fe 40%"}, {"frequency_cm-1": 297, "symmetry": "A1 (∥ c)", "relative_intensity": 0, "raman_active": true, "kinetic_energy": "Te 47%, Fe 42%"}, {"frequency_cm-1": 300, "symmetry": "E (⊥ c)", "relative_intensity": 22, "raman_active": true, "kinetic_energy": "Te 33%, O 26%, Fe 24%"}, {"frequency_cm-1": 330, "symmetry": "B1", "relative_intensity": null, "raman_active": true, "kinetic_energy": "O 100%"}, {"frequency_cm-1": 336, "symmetry": "A2", "relative_intensity": null, "raman_active": false, "kinetic_energy": "O 100%"}, {"frequency_cm-1": 446, "symmetry": "E (⊥ c)", "relative_intensity": 5, "raman_active": true, "kinetic_energy": "O 95%", "motion": "stretches Fe–O"}, {"frequency_cm-1": 449, "symmetry": "A1 (∥ c)", "relative_intensity": 95, "raman_active": true, "kinetic_energy": "O 80%"}, {"frequency_cm-1": 480, "symmetry": "E (⊥ c)", "relative_intensity": 0, "raman_active": true, "kinetic_energy": "O 95%", "motion": "stretches Fe–O"}, {"frequency_cm-1": 485, "symmetry": "B2", "relative_intensity": null, "raman_active": true, "kinetic_energy": "O 90%"}, {"frequency_cm-1": 493, "symmetry": "A1 (∥ c)", "relative_intensity": 13, "raman_active": true, "kinetic_energy": "O 96%"}, {"frequency_cm-1": 502, "symmetry": "E (⊥ c)", "relative_intensity": 10, "raman_active": true, "kinetic_energy": "O 95%"}, {"frequency_cm-1": 524, "symmetry": "B2", "relative_intensity": null, "raman_active": true, "kinetic_energy": "O 89%"}, {"frequency_cm-1": 530, "symmetry": "A1 (∥ c)", "relative_intensity": 2, "raman_active": true, "kinetic_energy": "O 98%", "motion": "stretches Fe–O"}, {"frequency_cm-1": 549, "symmetry": "E (⊥ c)", "relative_intensity": 41, "raman_active": true, "kinetic_energy": "O 90%", "motion": "stretches Te–O"}, {"frequency_cm-1": 555, "symmetry": "E (⊥ c)", "relative_intensity": 4, "raman_active": true, "kinetic_energy": "O 97%", "motion": "stretches Te–O"}, {"frequency_cm-1": 556, "symmetry": "B2", "relative_intensity": null, "raman_active": true, "kinetic_energy": "O 91%"}, {"frequency_cm-1": 566, "symmetry": "A1 (∥ c)", "relative_intensity": 3, "raman_active": true, "kinetic_energy": "O 99%", "motion": "stretches Te–O"}, {"frequency_cm-1": 591, "symmetry": "E (⊥ c)", "relative_intensity": 100, "raman_active": true, "kinetic_energy": "O 92%", "motion": "stretches Te–O"}, {"frequency_cm-1": 599, "symmetry": "B2", "relative_intensity": null, "raman_active": true, "kinetic_energy": "O 92%", "motion": "stretches Fe–O"}, {"frequency_cm-1": 651, "symmetry": "B2", "relative_intensity": null, "raman_active": true, "kinetic_energy": "O 92%", "motion": "stretches Te–O"}, {"frequency_cm-1": 652, "symmetry": "A1 (∥ c)", "relative_intensity": 0, "raman_active": true, "kinetic_energy": "O 98%", "motion": "stretches Te–O"}, {"frequency_cm-1": 674, "symmetry": "A1 (∥ c)", "relative_intensity": 1, "raman_active": true, "kinetic_energy": "O 99%", "motion": "stretches Te–O and Fe–O"}, {"frequency_cm-1": 677, "symmetry": "B2", "relative_intensity": null, "raman_active": true, "kinetic_energy": "O 99%", "motion": "stretches Te–O and Fe–O"}]}, "structure": {"cell": {"a": 4.65, "c": 9.289}, "sites": [["Fe", "2a", 0, 0, 0], ["Pd", "2a", 0, 0, 0.331], ["Te", "2a", 0, 0, 0.6654], ["O", "4c", 0.1872, 0.1872, 0.8271], ["O", "4c", 0.1944, 0.1944, 0.508], ["O", "4c", 0.2044, 0.2044, 0.1592]], "relaxed_in": "r²SCAN+U (U = 2.5 eV on Fe)", "starting_structure": "a calculated one from the Alexandria database"}, "ground_state": {"method": "r²SCAN+U", "program": "dft", "energy_above_hull_meV_per_atom": 25, "magnetic_order": "ferrimagnetic"}, "notes_on_the_results": {"notes": ["In r²SCAN+U the gap is under 0.3 eV, so the crystal was relaxed again in PBEsol+U, with a U of 3.5 eV on Fe and 3.5 eV on Pd. These results are for that crystal, and the structure that is given is the one from which it began. The new cell is 0.1% larger, and its gap on the k-mesh is 0.38 eV.", "The second strongest line, at 449 cm⁻¹, is 95% as strong as the strongest, so a small error could make them change places.", "The Born charges, as means over directions and each element's atoms, are 4.40 for Fe, 2.78 for Pd, 6.08 for Te and −2.21 for O. A line's dipole needn't follow from the mean Born charges, since their principal values run from 1.71 to 3.32 for Pd, from 4.68 to 7.15 for Te and from −3.33 to −1.01 for O.", "The remaining notes are on the crystal's structure and ground state.", "A distortion to a lower symmetry strains the crystal by up to 1.3% and shifts atoms by up to 0.08 Å, which is averaged out in the structure that is given.", "The crystal has moments on Pd, which has no U, and in our tests on such compounds so narrow a gap in r²SCAN+U was typically a seventh of HSE06's."]}, "run_times": {"this_property": ["PBEsol+U single point, 6 runs (36 atoms, 24 k-points, spin-polarised): 51 to 90 s each on 4 vCPUs (Intel Xeon), summing to 7.4 min.", "PBEsol+U single point, 3 runs (spin-polarised): from 18 s (18 atoms, 180 k-points) to 59 s (36 atoms, 96 k-points) on 16 vCPUs, summing to 2.0 min.", "PBEsol+U search for the lowest filling of the orbitals (36 atoms, 8 k-points, spin-polarised, light settings): 2.0 min on 4 vCPUs (Intel Xeon).", "PBEsol+U relaxation (36 atoms, 48 k-points, spin-polarised, 7 steps): 1.8 min on 16 vCPUs (Intel Xeon).", "PBEsol+U single point with band energies, 3 runs (18 atoms, 180 k-points, spin-polarised): from 39 s (bands at 15 k-points) to 60 s (bands at 192 k-points) on 16 vCPUs (Intel Xeon), summing to 2.3 min.", "PBEsol+U DFPT Γ-point phonons, permittivity and Born charges with their ground state (18 atoms, 180 k-points, further k-points of its own for the field's response, spin-polarised): 9.4 min on 16 vCPUs (Intel Xeon).", "Together these used 4.7 vCPU-hours."]}}